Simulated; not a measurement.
{"formula": "RbBS3", "space_group": "P2_1/c", "property": "point defect", "of": {"defect": "O on S's site", "site": ["S", "4e", 0.0557, 0.6962, 0.8731]}, "method": {"name": "HSE06 supercell at one k-point, with the atoms held where r²SCAN left them after a search in PBEsol, and corrected for its size", "program": "VASP 6.6.1, with our DFT code for the band gap and the permittivities, and pydefect 0.10.1 for the correction", "known_error": "This sort of defect wasn't checked systematically, but donors' levels deeper than 0.1 eV were 0.3 eV from measured ones on average, and anion vacancies' 0.5 eV; it binds localised holes less deeply than our study in r²SCAN, by up to 2 eV in the widest gaps."}, "notes": ["An electron that might trap itself beside it wasn't sought.", "The remaining notes are on the crystal's structure and ground state.", "The gap in r²SCAN is typically 20 to 30% too narrow, by our tests."], "caution": "Some of these results are doubtful; see the notes after them.", "structure": {"cell": {"a": 7.128, "b": 11.925, "c": 5.83, "beta": 105.04}, "sites": [["Rb", "4e", 0.2412, 0.0802, 0.2976], ["B", "4e", 0.2084, 0.7317, 0.1839], ["S", "4e", 0.0557, 0.6962, 0.8731], ["S", "4e", 0.31, 0.5972, 0.348], ["S", "4e", 0.4337, 0.6772, 0.6689]], "relaxed_in": "r²SCAN", "starting_structure": "a measured one from the Crystallography Open Database"}, "values": {"stable_charges": null, "transition_levels": null}, "ground_state": {"method": "r²SCAN", "program": "our DFT code", "energy_above_hull_meV_per_atom": 0, "magnetic_order": "none"}, "notes_on_the_results": {"notes": ["Charges from +2 to −2 were calculated, in a supercell of 60 atoms whose images lie 10.3 Å apart. There, at one mean-value k-point, away from Γ, VASP relaxed 19 defect structures with PBEsol, and then, with r²SCAN, the best at each charge that the defect held. A relaxation stops, often at its first step in the second functional, once it is predicted to gain under 4 meV more in the first or 8 meV in the second, and that gain is counted. One that runs out of steps may have up to 50 meV left. The size correction (after Kumagai and Oba) uses a static permittivity of 5.9 to 9.0 by axis. Of three sites it is on the one that is lowest at a charge of 0, by 0.93 and 0.94 eV in PBEsol. Its other charges were started only there, and on another site its levels may differ.", "VASP then ran HSE06 on four of the defect's structures and on the perfect cell, with the atoms held. Those are the states that were stable in r²SCAN or might become so, and the hybrid hasn't tested any other charge. The valence-band top is the perfect cell's highest level, moved by r²SCAN's step from its k-point to the true top, and the gap of 3.5 eV is HSE06's by our DFT code.", "Its levels in HSE06 aren't settled, since the study in r²SCAN, with self-interaction taken out, traps a hole on it, and the hybrid binds it less than that study does, and by under 0.6 eV if at all, on a structure from that study.", "Counting from the valence-band top, the study from r²SCAN's energies, in the same gap, has (+1/0) at 0.49 eV; (0/−1) at 2.42 eV; (−1/−2) at 2.42 eV. That study's energy at a charge of +1 isn't plain r²SCAN's, whose self-interaction tends to spread a carrier. The trapped hole's energy is taken from its orbital, as calculated in the same structure without that carrier. Not all of that study's levels are settled.", "These further numbers aren't settled. By HSE06's own states, at +1, 0, −1 and −2, (+1/0) lies 0.02 eV inside the valence band, and (0/−2) lies 0.94 eV below the conduction-band bottom."]}, "run_times": {"this_property": ["Our DFT code, r²SCAN single point (20 atoms, 24 k-points): 10 s on 4 vCPUs (Intel Xeon).", "Our DFT code, HSE06 single point with band energies (20 atoms, 24 k-points, bands at 4 k-points): 93 s on 32 vCPUs (AMD EPYC).", "Our DFT code, r²SCAN single point with band energies (20 atoms, 40 k-points, bands at 4 k-points): 23 s on 4 vCPUs (AMD EPYC).", "Our DFT code, r²SCAN DFPT Γ-point phonons, permittivity and Born charges with their ground state (20 atoms, 40 k-points, further k-points of its own for the field's response): 43 s on 16 vCPUs (AMD EPYC).", "pydefect, finite-size charge corrections, 37 runs: 2 to 4 s each on 4 vCPUs, summing to 99 s.", "Its runs, timed or not, include those on the perfect crystal, and the semilocal search for the defect's structures."]}}